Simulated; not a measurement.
{"formula": "Sr2RhAuC", "space_group": "P4/mmm", "property": "relaxed structure and formation energy", "method": {"name": "r²SCAN", "program": "our DFT code", "known_error": "On alloys and other crystals with few anions or none in our tests, it missed measured formation enthalpies by 0.05 eV per atom and volumes by 1.5% on average. Its competing phases and elements may have used any of our builds. Put on one zero, their energies agreed within 0.13 meV per atom in nine of ten, but about one magnetic run in fifty ended in another state."}, "notes": ["A learned potential took the relaxation's first steps, and DFT finished it. No distortion of lower symmetry was looked for, except any that an order of spins or orbitals brings, so the crystal may be unstable against one.", "The values with spin–orbit coupling rest on a further run, with no atom moved. All the others leave it out. In our tests on six compounds, our DFT code and VASP differed by 0.01 eV per atom on average in the coupling's effect on the formation energy.", "The hull is built from a list of measured and predicted phases of these elements, in the same method. Most of those were relaxed by a learned potential and then loosely by DFT, which in a few left the potential's cell as it was.", "In our tests the cohesive energies of 22 transition metals missed by 0.4 eV per atom on average, and a compound carries its elements' errors in proportion.", "The states at the Fermi level are averaged over about 0.1 eV.", "Our list of phases has no other structure of this formula, so none was compared."], "values": {"formation_energy_eV_per_atom": -0.387, "energy_above_hull_meV_per_atom": 96, "cohesive_energy_eV_per_atom": 4.4, "band_gap_eV": 0.0, "states_at_fermi_level_per_eV_per_atom": 0.31, "unenhanced_sommerfeld_coefficient_mJ_per_K2_per_mol_of_atoms": 0.73, "density_g_per_cm3": 7.02, "volume_Å3_per_atom": 23.04, "magnetic_order": "none", "formation_energy_with_spin_orbit_eV_per_atom": -0.374, "band_gap_with_spin_orbit_eV": 0.0, "states_at_fermi_level_with_spin_orbit_per_eV_per_atom": 0.34, "dimensions_of_bonding": 3, "is_polar": false, "nearest_neighbours_Å": {"Rh–C": 1.92, "Sr–C": 2.74, "Sr–Au": 3.34}, "neighbours": {"Sr": "2 C at 2.74 Å (180° apart), 4 Rh at 3.34 Å and 4 Au at 3.34 Å", "Rh": "2 C at 1.92 Å (180° apart) and 8 Sr at 3.34 Å", "Au": "8 Sr at 3.34 Å", "C": "2 Rh at 1.92 Å (180° apart) and 4 Sr at 2.74 Å [CRh₂Sr₄ octahedron]"}, "shortest_distances_of_other_pairs_Å": {"Sr–Sr": 3.84, "Rh–Rh": 3.84, "Au–Au": 3.84, "Rh–Au": 3.87}, "lowest_mixture_of_other_formulas": [{"formula": "Sr4Rh3C5", "space_group": "C2/m", "share_of_atoms": 0.48, "formation_energy_eV_per_atom": -0.253, "structure_is_from": "OQMD"}, {"formula": "SrAu", "space_group": "P2_1/m", "share_of_atoms": 0.4, "formation_energy_eV_per_atom": -0.822, "structure_is_from": "the Materials Project"}, {"formula": "SrRh2", "space_group": "Fd-3m", "share_of_atoms": 0.12, "formation_energy_eV_per_atom": -0.278, "structure_is_from": "the Materials Project"}], "energy_above_that_mixture_meV_per_atom": 96}, "structure": {"cell": {"a": 5.477, "c": 3.84}, "sites": [["Sr", "2e", 0, 0.5, 0.5], ["Rh", "1a", 0, 0, 0], ["Au", "1c", 0.5, 0.5, 0], ["C", "1b", 0, 0, 0.5]], "relaxed_in": "r²SCAN", "before_relaxation": {"source": "a calculated one from the Alexandria database", "space_group": "P4/mmm", "cell": {"a": 5.511, "c": 3.88}, "sites": [["Sr", "2e", 0, 0.5, 0.5], ["Rh", "1a", 0, 0, 0], ["Au", "1c", 0.5, 0.5, 0], ["C", "1b", 0, 0, 0.5]]}}, "notes_on_the_results": {"notes": ["The formation energy is relative to fcc Sr (ferromagnetic in r²SCAN, unlike the real metal; the moments lower that metal by about 8 meV per Sr atom), fcc Rh, fcc Au and graphite.", "No lower state came from starting with parallel or opposed spins."]}, "run_times": {"relaxation_and_ground_state": ["The learned potential PET-MAD, first guess at the structure, which DFT may not use (5 atoms): 17 s on 4 vCPUs (Intel Xeon).", "Our DFT code, r²SCAN single point, 12 runs: from 5 s (5 atoms, 72 k-points, spin-polarised) to 17 s (10 atoms, 160 k-points, spin-polarised, light settings) on 4 vCPUs (AMD EPYC), summing to 2.0 min.", "Our DFT code, r²SCAN relaxation, 2 runs (5 atoms): 15 s (320 k-points, 5 steps) and 17 s (784 k-points, 4 steps) on 4 vCPUs (AMD EPYC).", "Our DFT code, r²SCAN single point with band energies (5 atoms, 350 k-points, bands at 194 k-points): 13 s on 4 vCPUs (AMD EPYC).", "Our DFT code, r²SCAN single point with density of states (5 atoms, 250 k-points, 2,000-point k-mesh for the density of states): 13 s on 4 vCPUs (AMD EPYC).", "Our DFT code, r²SCAN+SOC single point with density of states (5 atoms, 250 k-points, 2,000-point k-mesh for the density of states): 16 s on 16 vCPUs (AMD EPYC).", "Together these used 17 vCPU-minutes."]}}